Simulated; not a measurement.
{"material": "amorphous Y₀.₈Ta₀.₂O₁.₇ on Si₃Ge", "family": "amorphous insulators on silicon, germanium and other cubic channels", "design": {"channel": "Si3Ge", "host": "Y", "guest": "Ta", "share": 0.2, "nitrogen": 0}, "what": "one cell of amorphous Y₀.₈Ta₀.₂O₁.₇", "formula": "Ta7Y29O61", "method": "Quenched from the melt with the learned potential PET-MAD, which also gave the vibrations, and relaxed with its cell in r²SCAN (our DFT code). The gap with vibrations is from one snapshot, so its difference from the gap at rest is noisy. A gap is at Γ. It passes over one filled level for every 20 anions, and up to as many empty ones that are spread over fewer than ten atoms. The optical permittivity is from r²SCAN in VASP.", "check_against_measurements": {"summary": "This method failed its check, against internal photoemission from one group on 12 channels and photoemission from seven groups on silicon. Between channels, a change in the insulator's conduction edge over the channel's valence edge was 0.68 eV off (root mean square), where 0.5 was allowed and predicting no change gives 0.70. A change of insulator was 0.69 eV off for electrons, against 0.64, and 0.87 for holes, against 0.92. Without silica, both were about twice as far off as predicting no change. Against internal photoemission, the conduction edges of insulators other than silica lay 0.5 eV too low on silicon, on average, and 0.5 eV too high on germanium. Barriers for holes were 0.7 eV too high on average, and Al₂O₃'s and HfO₂'s on silicon 0.9 to 2.3 eV too high. Nine of the alloy channels weren't compared, SiGe among them. The channel's gap, which the barrier for electrons subtracts, is unchecked, as are the density, the permittivity and the bonds.", "properties": {}}, "caveats": ["By our own rule, a cell is partly crystallised if its cations' strongest Bragg peak is over half a perfect crystal's. Glassy ones have 0.15 to 0.4 of it, and some lie between.", "The hybrid's gaps of these glasses can miss those of real films by about 2 eV either way. Silica's is 9.9 eV against a measured 8.9 (Afanas'ev and Stesmans, 2000)."], "quench_ps": 14.4, "partly_crystallised": false, "density_g_cm3": 5.778, "optical_permittivity_zz": 3.903, "gap_ev": {"r2scan": 4.21, "hse06": 5.275, "dielectric_dependent_pbe0": 6.089, "dielectric_dependent_pbe0_with_vibrations": 5.767}, "cations": {"Ta": {"anions_around": 5.857, "median_bond_angstrom": 1.977}, "Y": {"anions_around": 6.586, "median_bond_angstrom": 2.298}}, "largest_force_left_ev_angstrom": 0.06, "structure_from_learned_potential": {"lattice_angstrom": [[11.171, 0.0, 0.0], [0.0, 11.171, 0.0], [0.0, 0.0, 11.171]], "sites_fractional": [["Ta", 0.1854, 0.5056, 0.452], ["O", 0.682, 0.3925, 0.7907], ["O", 0.1913, 0.4377, 0.8115], ["Y", 0.6839, 0.4893, 0.9777], ["Y", 0.1952, 0.6418, 0.1805], ["Y", 0.7581, 0.2393, 0.1161], ["Y", 0.1637, 0.0198, 0.1271], ["Y", 0.3879, 0.977, 0.8443], ["O", 0.2314, 0.0761, 0.4937], ["O", 0.072, 0.3776, 0.4638], ["O", 0.5654, 0.4237, 0.3744], ["Y", 0.4465, 0.7593, 0.3425], ["O", 0.6351, 0.5939, 0.6235], ["O", 0.525, 0.8538, 0.9283], ["O", 0.2622, 0.4365, 0.2887], ["Y", 0.0078, 0.4561, 0.9], ["Y", 0.5836, 0.221, 0.768], ["O", 0.4809, 0.1584, 0.417], ["Ta", 0.4255, 0.7635, 0.0432], ["Y", 0.4767, 0.0101, 0.5535], ["O", 0.2256, 0.8897, 0.7599], ["O", 0.0746, 0.7825, 0.1061], ["O", 0.5127, 0.1171, 0.9525], ["O", 0.6577, 0.1074, 0.6138], ["Y", 0.9071, 0.6774, 0.1273], ["Ta", 0.21, 0.9343, 0.3866], ["O", 0.3025, 0.0371, 0.2719], ["O", 0.4031, 0.6117, 0.713], ["Y", 0.982, 0.7259, 0.4804], ["Ta", 0.4232, 0.2496, 0.0198], ["Ta", 0.8698, 0.7392, 0.7724], ["O", 0.5286, 0.3279, 0.6158], ["O", 0.0683, 0.5116, 0.0865], ["O", 0.1393, 0.2046, 0.6821], ["Y", 0.1282, 0.8092, 0.9217], ["Y", 0.451, 0.4492, 0.2153], ["O", 0.8707, 0.6461, 0.6316], ["Y", 0.1597, 0.3363, 0.1132], ["O", 0.9341, 0.1121, 0.7607], ["O", 0.409, 0.1211, 0.7139], ["Y", 0.8187, 0.9975, 0.6279], ["O", 0.3542, 0.8696, 0.4802], ["O", 0.7797, 0.1119, 0.9429], ["O", 0.7845, 0.826, 0.1192], ["O", 0.9748, 0.8603, 0.719], ["Y", 0.7325, 0.8333, 0.3225], ["Y", 0.4776, 0.5016, 0.5457], ["O", 0.7486, 0.616, 0.8316], ["O", 0.9189, 0.4346, 0.7289], ["O", 0.3047, 0.898, 0.0154], ["O", 0.9403, 0.1188, 0.5197], ["O", 0.8388, 0.375, 0.9902], ["Y", 0.6833, 0.9522, 0.0155], ["O", 0.5773, 0.3464, 0.0679], ["Y", 0.2929, 0.2305, 0.3741], ["Y", 0.1085, 0.017, 0.6543], ["O", 0.5694, 0.9261, 0.3911], ["O", 0.5121, 0.6288, 0.955], ["O", 0.2728, 0.1692, 0.0231], ["O", 0.7796, 0.4033, 0.5343], ["O", 0.742, 0.8519, 0.7813], ["O", 0.8687, 0.6793, 0.3241], ["O", 0.8398, 0.8741, 0.4808], ["O", 0.4199, 0.2427, 0.1988], ["O", 0.2741, 0.6784, 0.9793], ["Y", 0.9623, 0.151, 0.3228], ["O", 0.4046, 0.6424, 0.1759], ["Y", 0.2873, 0.7481, 0.6186], ["Ta", 0.761, 0.49, 0.6799], ["O", 0.7918, 0.265, 0.3108], ["Y", 0.5685, 0.7204, 0.7729], ["O", 0.6206, 0.6743, 0.3607], ["Y", 0.2987, 0.2959, 0.7033], ["O", 0.1389, 0.61, 0.5792], ["O", 0.4312, 0.329, 0.8602], ["O", 0.054, 0.2672, 0.9436], ["Y", 0.6443, 0.2588, 0.463], ["O", 0.3451, 0.6165, 0.4526], ["O", 0.06, 0.9993, 0.9484], ["Y", 0.4994, 0.049, 0.2509], ["O", 0.7488, 0.5465, 0.1514], ["O", 0.097, 0.61, 0.3483], ["O", 0.6709, 0.0664, 0.1688], ["O", 0.3044, 0.3842, 0.5254], ["O", 0.1227, 0.8587, 0.519], ["O", 0.4665, 0.8658, 0.6939], ["Ta", 0.9548, 0.1317, 0.9332], ["O", 0.134, 0.2103, 0.254], ["O", 0.9699, 0.6788, 0.8991], ["Y", 0.3457, 0.5199, 0.8842], ["O", 0.5059, 0.8566, 0.1637], ["O", 0.2544, 0.8083, 0.2785], ["Y", 0.9828, 0.2888, 0.6131], ["O", 0.9418, 0.1372, 0.1158], ["O", 0.0658, 0.9769, 0.3014], ["Y", 0.7414, 0.5253, 0.341], ["O", 0.3337, 0.4098, 0.0537]]}, "structure_after_r2scan": {"lattice_angstrom": [[11.339, 0.287, 0.09], [0.287, 10.951, -0.055], [0.09, -0.055, 11.166]], "sites_fractional": [["Ta", 0.1892, 0.5094, 0.4517], ["O", 0.6838, 0.3922, 0.7852], ["O", 0.2038, 0.448, 0.8095], ["Y", 0.6956, 0.4756, 0.9748], ["Y", 0.1977, 0.6486, 0.1789], ["Y", 0.7468, 0.2202, 0.125], ["Y", 0.153, 0.0306, 0.1261], ["Y", 0.3811, 0.9834, 0.8488], ["O", 0.2161, 0.0866, 0.4949], ["O", 0.0831, 0.3763, 0.4613], ["O", 0.5681, 0.4195, 0.3752], ["Y", 0.445, 0.7567, 0.3413], ["O", 0.6366, 0.5956, 0.62], ["O", 0.5174, 0.8534, 0.9286], ["O", 0.2641, 0.4366, 0.2876], ["Y", 0.033, 0.4648, 0.8877], ["Y", 0.5862, 0.2184, 0.7668], ["O", 0.4747, 0.1571, 0.4203], ["Ta", 0.4208, 0.7645, 0.0429], ["Y", 0.4796, 0.0041, 0.5559], ["O", 0.223, 0.8944, 0.7628], ["O", 0.0711, 0.7891, 0.108], ["O", 0.5224, 0.1134, 0.9498], ["O", 0.6559, 0.1006, 0.6114], ["Y", 0.9153, 0.6684, 0.1315], ["Ta", 0.2049, 0.94, 0.3897], ["O", 0.297, 0.0398, 0.2744], ["O", 0.407, 0.6124, 0.7121], ["Y", 0.9787, 0.7308, 0.48], ["Ta", 0.427, 0.249, 0.0182], ["Ta", 0.8678, 0.7413, 0.7747], ["O", 0.5316, 0.3266, 0.6154], ["O", 0.0703, 0.5199, 0.0819], ["O", 0.139, 0.2137, 0.6914], ["Y", 0.1212, 0.82, 0.9239], ["Y", 0.4528, 0.4462, 0.2187], ["O", 0.868, 0.65, 0.6306], ["Y", 0.1663, 0.3438, 0.1109], ["O", 0.9285, 0.1325, 0.7624], ["O", 0.4125, 0.1224, 0.7147], ["Y", 0.8244, 0.0022, 0.6272], ["O", 0.35, 0.8744, 0.4833], ["O", 0.7832, 0.0881, 0.9528], ["O", 0.7775, 0.8099, 0.1187], ["O", 0.9671, 0.8648, 0.7189], ["Y", 0.7279, 0.8267, 0.3187], ["Y", 0.4802, 0.5022, 0.5462], ["O", 0.7522, 0.6149, 0.8335], ["O", 0.9218, 0.4385, 0.7347], ["O", 0.2986, 0.9021, 0.0183], ["O", 0.9382, 0.1228, 0.5206], ["O", 0.8327, 0.317, 0.969], ["Y", 0.6794, 0.9404, 0.0123], ["O", 0.5788, 0.3483, 0.07], ["Y", 0.2847, 0.2317, 0.3743], ["Y", 0.104, 0.0239, 0.6638], ["O", 0.5631, 0.9159, 0.3913], ["O", 0.5161, 0.6243, 0.954], ["O", 0.2841, 0.1688, 0.0149], ["O", 0.7882, 0.3952, 0.5378], ["O", 0.7366, 0.8553, 0.7889], ["O", 0.8661, 0.6673, 0.3275], ["O", 0.8348, 0.8781, 0.476], ["O", 0.4219, 0.239, 0.196], ["O", 0.2745, 0.6817, 0.9786], ["Y", 0.964, 0.1643, 0.3236], ["O", 0.4034, 0.6405, 0.1734], ["Y", 0.285, 0.7517, 0.6199], ["Ta", 0.7643, 0.492, 0.6792], ["O", 0.7853, 0.2709, 0.313], ["Y", 0.5684, 0.7195, 0.7743], ["O", 0.6197, 0.6628, 0.3428], ["Y", 0.3006, 0.2956, 0.7007], ["O", 0.1381, 0.613, 0.5814], ["O", 0.435, 0.3277, 0.8575], ["O", 0.0604, 0.2788, 0.9565], ["Y", 0.6404, 0.2503, 0.4629], ["O", 0.3436, 0.6161, 0.452], ["O", 0.0583, 0.0172, 0.9457], ["Y", 0.4915, 0.045, 0.253], ["O", 0.7798, 0.5192, 0.1407], ["O", 0.099, 0.6162, 0.3478], ["O", 0.6663, 0.0518, 0.178], ["O", 0.3091, 0.3855, 0.5247], ["O", 0.1193, 0.8635, 0.5217], ["O", 0.4604, 0.8648, 0.6968], ["Ta", 0.9397, 0.1585, 0.936], ["O", 0.1323, 0.2153, 0.2458], ["O", 0.9729, 0.6823, 0.8972], ["Y", 0.3584, 0.5224, 0.8839], ["O", 0.4969, 0.8546, 0.164], ["O", 0.2537, 0.8083, 0.2821], ["Y", 0.9838, 0.294, 0.61], ["O", 0.937, 0.1398, 0.1245], ["O", 0.0641, 0.9841, 0.3032], ["Y", 0.7477, 0.5086, 0.3333], ["O", 0.338, 0.414, 0.0536]]}, "run_times": ["r²SCAN and HSE06 on the channel's crystal in our DFT code (8 atoms): 120 s on 16 vCPUs (Intel Xeon).", "melt, quench and vibrations of the glass with PET-MAD, 6 runs (97 atoms): 1,615 to 3,636 s each on 4 vCPUs (AMD EPYC).", "r²SCAN relaxation of the glass in our DFT code, 6 runs (97 atoms): 122 to 611 s each on 16 vCPUs (AMD EPYC, Intel Xeon).", "levels of the glass in our DFT code, once with HSE06 and twice with dielectric-dependent PBE0, 6 runs (97 atoms): 213 to 469 s each on 16 vCPUs (AMD EPYC, Intel Xeon).", "melt and quench of the insulator on the channel with PET-MAD, 10 runs (212 atoms): 648 to 1,425 s each on 16 vCPUs (AMD EPYC, Intel Xeon).", "r²SCAN relaxation of the stack in our DFT code, 10 runs (212 atoms): 119 to 615 s each on 16 vCPUs (AMD EPYC, Intel Xeon)."]}